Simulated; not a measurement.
{"material": "amorphous SiO₂/largely crystalline HfO₂ with an oxide layer of 75% Al and 25% Eu", "family": "dipole layers between amorphous silica and largely crystalline hafnia", "design": {"dopant": "Eu", "codopant": "Al", "share": 75}, "added_cations_1e14_per_cm2": {"Al": 5.44, "Eu": 1.81}, "method": "Learned potentials made this structure. NEP89 quenched the two films, and PET-MAD relaxed them, and then, with every mass set to 25 u, melted the middle of the stack at 5000 K, held it at 3200 K for 4.5 ps, cooled it to 1400 K in 9 ps and then to 100 K, and relaxed it. r²SCAN in VASP at 420 eV (PAW, Γ point, dipole correction) then relaxed it for up to 12 steps, towards 0.12 eV/Å. Atoms tagged 0 stayed where the potentials put them, and those tagged 2 moved as one body. A threshold shift is the vacuum step of a blank, which is the same stack with a layer of HfO₂, less this stack's. The learned potential is poor for open 4f shells, so it melted Y in place of Eu, and only the DFT relaxation tells the two apart. There Eu is trivalent, with its 4f electrons held in the core, so their levels are left out of the gap. Our DFT code has no PAW file of Eu, Gd or Yb with 4f in the core, so VASP calculated these cells. The undoped ones are our DFT code's.", "check_against_measurements": "This method missed its check: for six elements, differences between mean shifts were 0.32 V off, where 0.25 was allowed and predicting no change gives 0.44. That supports a large change's direction, and not its size. The other quantities are unchecked. Measured with Al alone, in other stacks: +40 mV for each 10¹⁴/cm² (Suarez-Segovia et al., IEEE Electron Device Letters), and +0.12 V for 0.56 nm of its oxide (Zheng et al., IEEE Transactions on Electron Devices, 2022). No measured shift was compared for Eu.", "limits": "There is no silicon channel, gate metal or fixed charge, and the layer was put at the interface by hand. The potentials have no explicit long-range electrostatics. PET-MAD's energies favour large dipoles more than r²SCAN's do, so it probably exaggerates differences between layers. The slab's free faces can set its gap. The melt's height is fixed by an assumed volume for each oxide, which the added thickness mostly repeats.", "note": "This is one small glass. Its step scatters from glass to glass by 0.6 to 1.2 V, depending on the layer, so only the mean of many is a prediction. A state's shares are of its weight inside VASP's PAW spheres, and another division would give other shares.", "zero_of_the_shifts": "The blank only adds HfO₂ to HfO₂, which should shift nothing, yet its vacuum step lies 0.26 ± 0.05 V from that of the stack with no layer, for an unknown cause. So the zero of these shifts is unsure by about that much, and those from the blank were mostly more negative than the measured ones.", "threshold_shift_of_all_cells_V": {"mean": 0.061, "standard_error": 0.088, "cells": 125, "mean_from_the_stack_with_no_layer": 0.329}, "r2SCAN": {"vacuum_step_hafnia_less_silica_eV": -0.802, "slab_gap_eV": 4.269, "highest_filled_state_shares": {"O": 0.95, "Si": 0.0, "Hf": 0.05, "Eu": 0.0, "Al": 0.0}, "lowest_empty_state_shares": {"O": 0.14, "Si": 0.0, "Hf": 0.85, "Eu": 0.01, "Al": 0.0}, "threshold_shift_V": -0.563, "largest_force_left_eV_per_angstrom": 1.041, "dopants": {"Al": {"effective_coordination_number": 3.92, "oxygen_bond_angstrom": 1.781, "share_of_its_oxygens_on_Si": 0.55, "share_of_its_oxygens_on_Hf": 0.45}, "Eu": {"effective_coordination_number": 6.75, "oxygen_bond_angstrom": 2.414, "share_of_its_oxygens_on_Si": 0.47, "share_of_its_oxygens_on_Hf": 0.73}}, "Si_O_Si_bridges": 39, "oxygens_on_one_Si": 18, "O_O_bonds": 0}, "structure_from_the_learned_potentials": {"cell_angstrom": [10.5, 10.5, 29.0], "elements": "O O O O O Si Si O Si Si Si Si O O O O O O Si O O O Si O Si Si O Si Si O O O O O O Si O O O O Si O O O O Si Si Si O O O Si Si Si O O O O O O O Si O O O Si O O Si Si O O Hf O O O Hf Hf O O O O Hf O O Hf O O Hf O Hf O O O Hf O O O O O Hf Hf O O O O O O O Hf O O O O O O O Hf Hf Hf Hf O O O O O Hf O O Hf Hf O O Hf Hf O O Hf Hf O Hf Hf O O Eu O Al O Al Al O Al O O Eu O Al O O O O O Al O", "tags": "00011101110100101100001110110011101000110001010010101100001001111000111112211211212111211122221112222112222221121112112221112222221211211211122111111111111111111111", "positions_angstrom": [[0.65, 7.372, 8.87], [7.923, 1.244, 9.099], [8.606, 9.774, 6.086], [4.173, 7.483, 12.904], [2.781, 0.227, 11.202], [7.417, 7.306, 10.25], [7.054, 9.508, 6.528], [7.071, 6.342, 11.558], [8.131, 2.84, 9.437], [6.972, 5.879, 13.122], [3.577, 5.791, 7.461], [3.409, 0.494, 12.643], [9.646, 9.429, 8.393], [1.666, 3.479, 5.534], [8.987, 7.727, 10.374], [0.365, 2.667, 7.632], [1.532, 3.664, 10.281], [1.741, 6.693, 16.853], [6.63, 6.561, 7.264], [2.725, 1.775, 7.155], [2.504, 6.864, 6.862], [7.392, 6.573, 8.708], [0.296, 3.072, 11.14], [0.511, 1.48, 11.386], [8.705, 9.5, 13.989], [6.426, 0.661, 8.836], [5.715, 0.82, 10.34], [8.185, 3.881, 15.873], [10.016, 9.482, 6.825], [9.395, 3.806, 5.761], [9.4, 3.206, 10.338], [7.939, 5.42, 16.289], [1.027, 1.516, 15.413], [0.58, 0.2, 6.642], [6.777, 3.394, 15.288], [1.262, 1.297, 7.645], [8.175, 3.65, 8.074], [7.003, 2.709, 5.835], [5.872, 2.348, 12.389], [6.458, 8.592, 10.472], [0.353, 3.848, 6.485], [1.536, 0.612, 9.074], [5.041, 6.431, 7.552], [4.17, 3.245, 10.276], [3.737, 4.37, 6.715], [1.743, 5.538, 15.646], [5.783, 1.675, 6.144], [3.136, 2.977, 6.15], [6.761, 3.314, 10.158], [4.432, 2.27, 5.417], [3.454, 1.947, 13.246], [7.929, 3.869, 6.488], [2.974, 4.441, 10.252], [1.275, 0.283, 10.611], [6.676, 9.743, 8.101], [6.801, 7.912, 6.359], [5.627, 1.62, 7.778], [6.175, 0.134, 5.702], [4.47, 8.699, 15.523], [0.434, 5.36, 7.102], [0.163, 8.031, 6.409], [10.186, 8.462, 9.596], [0.498, 9.369, 10.68], [3.114, 5.73, 14.747], [2.615, 9.994, 13.699], [0.928, 6.899, 7.315], [2.892, 5.455, 8.892], [7.207, 5.324, 6.377], [5.529, 2.549, 10.853], [9.941, 4.604, 13.789], [3.135, 5.221, 11.627], [9.57, 3.566, 15.038], [0.083, 9.009, 17.269], [1.496, 0.119, 21.57], [10.241, 8.224, 23.58], [6.83, 1.501, 19.971], [4.808, 5.733, 19.308], [3.244, 1.535, 22.054], [10.412, 3.994, 19.014], [7.13, 0.618, 17.744], [6.745, 0.165, 23.525], [1.608, 4.154, 16.581], [10.242, 6.784, 22.057], [6.987, 9.338, 19.58], [1.742, 9.128, 18.489], [6.221, 9.914, 16.358], [4.992, 7.898, 21.767], [4.888, 1.839, 18.219], [3.248, 8.286, 17.091], [9.746, 6.446, 19.763], [4.993, 9.372, 23.155], [8.504, 5.37, 21.571], [3.243, 0.166, 23.526], [8.49, 7.896, 21.769], [3.501, 3.099, 17.526], [6.999, 7.994, 17.0], [8.561, 2.897, 17.129], [6.739, 8.224, 23.583], [4.993, 2.65, 21.763], [6.744, 5.414, 23.526], [4.993, 4.121, 23.154], [1.487, 0.44, 19.403], [7.564, 4.021, 19.45], [10.246, 5.415, 23.53], [3.243, 5.416, 23.528], [3.244, 8.226, 23.581], [8.504, 0.118, 21.571], [1.495, 5.368, 21.571], [10.245, 0.164, 23.528], [0.241, 2.43, 16.878], [10.224, 1.268, 19.993], [8.494, 2.647, 21.768], [3.319, 0.88, 19.991], [10.096, 0.471, 17.581], [4.594, 9.537, 17.962], [1.492, 7.897, 21.77], [1.563, 9.227, 15.92], [5.162, 2.46, 14.297], [3.242, 6.786, 22.056], [6.741, 6.785, 22.057], [1.494, 9.371, 23.156], [9.545, 9.064, 19.169], [5.497, 4.32, 17.807], [3.237, 4.333, 19.028], [4.998, 0.122, 21.57], [10.245, 2.974, 23.578], [8.494, 9.37, 23.156], [6.742, 2.976, 23.579], [1.496, 2.647, 21.766], [1.496, 4.12, 23.155], [8.528, 0.26, 19.344], [3.246, 2.975, 23.58], [6.633, 6.608, 19.832], [6.776, 2.772, 18.246], [6.742, 1.537, 22.055], [4.162, 3.537, 15.681], [10.134, 10.238, 13.854], [8.497, 4.12, 23.155], [5.237, 0.194, 19.439], [5.284, 0.832, 15.306], [8.026, 7.703, 18.847], [10.245, 1.534, 22.054], [4.994, 5.371, 21.569], [3.239, 6.773, 19.931], [5.418, 5.489, 15.841], [4.414, 6.674, 17.494], [8.144, 7.184, 15.766], [0.496, 5.59, 14.555], [4.057, 8.849, 13.84], [3.864, 5.829, 13.051], [7.732, 9.714, 12.686], [6.327, 9.818, 11.694], [6.79, 6.821, 14.453], [0.146, 3.855, 12.558], [1.372, 5.568, 19.085], [1.875, 1.896, 18.013], [1.14, 10.443, 14.665], [4.846, 10.104, 12.703], [9.081, 8.007, 14.523], [8.448, 5.131, 13.383], [7.807, 10.069, 15.246], [5.518, 5.029, 13.364], [9.062, 4.752, 19.863], [9.373, 7.459, 17.16]]}, "structure_after_r2SCAN": {"cell_angstrom": [10.5, 10.5, 29.0], "elements": "O O O O O Si Si O Si Si Si Si O O O O O O Si O O O Si O Si Si O Si Si O O O O O O Si O O O O Si O O O O Si Si Si O O O Si Si Si O O O O O O O Si O O O Si O O Si Si O O Hf O O O Hf Hf O O O O Hf O O Hf O O Hf O Hf O O O Hf O O O O O Hf Hf O O O O O O O Hf O O O O O O O Hf Hf Hf Hf O O O O O Hf O O Hf Hf O O Hf Hf O O Hf Hf O Hf Hf O O Eu O Al O Al Al O Al O O Eu O Al O O O O O Al O", "tags": "00011101110100101100001110110011101000110001010010101100001001111000111112211211212111211122221112222112222221121112112221112222221211211211122111111111111111111111", "positions_angstrom": [[0.65, 7.372, 8.87], [7.923, 1.244, 9.099], [8.606, 9.774, 6.086], [4.033, 7.554, 12.696], [2.832, 0.139, 11.075], [7.394, 7.341, 10.2], [7.054, 9.508, 6.528], [6.996, 6.329, 11.423], [8.143, 2.832, 9.429], [6.938, 5.93, 12.988], [3.577, 5.791, 7.461], [3.402, 0.527, 12.506], [9.646, 9.429, 8.393], [1.666, 3.479, 5.534], [8.965, 7.739, 10.364], [0.365, 2.667, 7.632], [1.544, 3.599, 10.206], [1.463, 6.862, 16.566], [6.63, 6.561, 7.264], [2.725, 1.775, 7.155], [2.504, 6.864, 6.862], [7.392, 6.573, 8.708], [0.329, 3.018, 11.094], [0.579, 1.441, 11.396], [8.642, 9.777, 14.0], [6.426, 0.661, 8.836], [5.741, 0.84, 10.354], [8.03, 3.811, 15.697], [10.016, 9.482, 6.825], [9.395, 3.806, 5.761], [9.436, 3.133, 10.3], [7.765, 5.369, 16.035], [1.101, 1.736, 15.304], [0.58, 0.2, 6.642], [6.61, 3.296, 15.178], [1.262, 1.297, 7.645], [8.175, 3.65, 8.074], [7.003, 2.709, 5.835], [5.831, 2.435, 12.389], [6.438, 8.626, 10.431], [0.353, 3.848, 6.485], [1.536, 0.612, 9.074], [5.041, 6.431, 7.552], [4.194, 3.258, 10.211], [3.737, 4.37, 6.715], [1.575, 5.627, 15.457], [5.783, 1.675, 6.144], [3.136, 2.977, 6.15], [6.79, 3.32, 10.165], [4.432, 2.27, 5.417], [3.373, 2.013, 13.011], [7.929, 3.869, 6.488], [2.963, 4.405, 10.205], [1.296, 0.236, 10.591], [6.676, 9.743, 8.101], [6.801, 7.912, 6.359], [5.627, 1.62, 7.778], [6.175, 0.134, 5.702], [4.362, 8.611, 15.338], [0.434, 5.36, 7.102], [0.163, 8.031, 6.409], [10.179, 8.455, 9.595], [0.496, 9.343, 10.685], [2.948, 5.834, 14.577], [2.547, 10.089, 13.564], [0.928, 6.899, 7.315], [2.892, 5.455, 8.892], [7.207, 5.324, 6.377], [5.535, 2.58, 10.842], [9.834, 4.558, 13.654], [3.074, 5.176, 11.579], [9.433, 3.522, 14.887], [-0.156, 8.884, 16.85], [1.253, 0.064, 21.303], [9.997, 8.169, 23.313], [6.577, 1.496, 19.725], [4.571, 5.708, 19.114], [3.0, 1.481, 21.787], [10.161, 3.976, 18.667], [6.873, 0.63, 17.529], [6.502, 0.111, 23.258], [1.479, 4.31, 16.477], [9.998, 6.729, 21.79], [6.773, 9.326, 19.343], [1.469, 9.062, 18.194], [5.989, 9.914, 16.171], [4.749, 7.844, 21.5], [4.628, 1.874, 18.026], [3.023, 8.352, 16.884], [9.552, 6.412, 19.62], [4.75, 9.317, 22.888], [8.26, 5.316, 21.304], [2.999, 0.112, 23.259], [8.246, 7.842, 21.502], [3.254, 3.136, 17.324], [6.877, 8.0, 16.794], [8.367, 2.836, 16.962], [6.496, 8.17, 23.316], [4.749, 2.595, 21.496], [6.501, 5.36, 23.259], [4.75, 4.067, 22.887], [1.216, 0.351, 19.131], [7.354, 4.005, 19.168], [10.002, 5.36, 23.263], [3.0, 5.362, 23.261], [3.0, 8.172, 23.314], [8.26, 0.064, 21.304], [1.252, 5.314, 21.304], [10.002, 0.11, 23.261], [0.035, 2.411, 16.783], [9.973, 1.222, 19.716], [8.25, 2.593, 21.501], [3.055, 0.772, 19.737], [9.986, 0.429, 17.244], [4.388, 9.561, 17.727], [1.249, 7.842, 21.503], [1.482, 9.347, 15.706], [4.956, 2.47, 14.247], [2.998, 6.732, 21.788], [6.497, 6.731, 21.79], [1.25, 9.317, 22.889], [9.329, 9.092, 18.802], [5.27, 4.352, 17.605], [3.037, 4.32, 18.861], [4.754, 0.068, 21.303], [10.001, 2.92, 23.311], [8.25, 9.316, 22.889], [6.498, 2.921, 23.312], [1.252, 2.592, 21.499], [1.252, 4.066, 22.888], [8.267, 0.235, 19.096], [3.002, 2.92, 23.313], [6.411, 6.584, 19.601], [6.519, 2.763, 18.003], [6.499, 1.483, 21.788], [3.98, 3.616, 15.496], [10.035, 10.562, 13.808], [8.253, 4.066, 22.888], [4.972, 0.22, 19.208], [4.931, 0.828, 15.232], [7.852, 7.683, 18.702], [10.001, 1.479, 21.787], [4.751, 5.317, 21.302], [3.017, 6.774, 19.708], [5.293, 5.663, 15.707], [4.129, 6.698, 17.332], [8.094, 7.167, 15.702], [0.3, 5.629, 14.409], [3.926, 8.882, 13.687], [3.768, 5.905, 12.938], [7.784, 9.663, 12.582], [6.326, 9.842, 11.657], [6.955, 6.998, 14.226], [0.133, 3.823, 12.485], [1.151, 5.639, 18.756], [1.652, 1.943, 17.914], [1.105, 10.666, 14.561], [4.839, 10.141, 12.65], [9.217, 8.475, 14.998], [8.367, 5.09, 13.194], [7.487, 10.354, 15.008], [5.456, 5.193, 13.302], [8.848, 4.713, 19.611], [9.234, 7.197, 17.159]]}, "run_times": ["melt and quench of 2 cells with the learned potential PET-MAD, 64 runs (164 atoms): 3,118 to 6,490 s each on 4 vCPUs (AMD EPYC).", "r²SCAN relaxation in VASP, 128 runs (164 atoms): 824 to 10,440 s each on 16 vCPUs (AMD EPYC, Intel Xeon).", "HSE06 single point in VASP, 4 runs (164 atoms): 1,146 to 2,116 s each on 16 vCPUs (AMD EPYC)."]}